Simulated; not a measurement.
{"formula": "SbKrF7", "space_group": "P2_1/c", "property": "orbital make-up of the electronic states", "method": {"name": "r²SCAN+rVV10, with Löwdin's projections of the states", "program": "our DFT code", "known_error": "In our tests on 61 crystals, our DFT code and VASP agreed within 0.05 eV on a centre and 1 point on a share nine times in ten, but another choice of orbitals often changes a share by 10 to 60% of itself, and typically moves a centre by 0.1 eV, or by 0.3 for an early metal's d and 0.7 for a metal's p."}, "notes": ["Our DFT code projects the states on free atoms' orbitals, made orthogonal by Löwdin's method, and our own script averages over energy, so counts and shares are approximate.", "A shell's centre is the mean energy of the middle 80% of its filled states, over all its element's atoms, and its marks are the means around their 10% and 90% points. Its count includes its share of the bonds, so a formally empty shell has one too.", "What a shell has below the lowest energy that is counted, as in the 2s bands of N, O and F, is left out, so its count can be short.", "Energies are from the valence-band top, and states are counted down to −12 eV, or −17 for Sb 5s. A shell may have gaps between its marks, so its centre is a mean and needn't be a level. Weight in a distant band can pull a mark far out, and the centre too.", "The shares of the highest filled and the lowest empty state are means over any states that are degenerate with them. Those within 0.3 eV can differ, since a flatter band nearby can outweigh that state.", "The rest of the states lies in shells that aren't named, such as most elements' outer s, or in no orbital, as between the atoms.", "These states are calculated without spin–orbit coupling, which would split Sb 5p.", "The remaining notes are on the crystal's structure and ground state.", "In a crystal of molecules, the gap in r²SCAN+rVV10 was typically 35 to 45% narrower than by G₀W₀ in our tests."], "structure": {"cell": {"a": 5.105, "b": 10.457, "c": 10.553, "beta": 95.87}, "sites": [["Sb", "4e", 0.098, 0.0098, 0.267], ["Kr", "4e", 0.4783, 0.7321, 0.977], ["F", "4e", 0.012, 0.6376, 0.125], ["F", "4e", 0.0864, 0.5767, 0.3808], ["F", "4e", 0.1786, 0.0969, 0.6938], ["F", "4e", 0.2465, 0.6277, 0.6858], ["F", "4e", 0.2973, 0.5554, 0.9294], ["F", "4e", 0.3581, 0.1206, 0.9772], ["F", "4e", 0.3998, 0.1093, 0.2488]], "relaxed_in": "r²SCAN+rVV10", "starting_structure": "a measured one from the Crystallography Open Database"}, "values": {"filled_shells": {"Sb 5s": {"electrons_per_atom": 0.6, "centre_eV": -6.65, "lower_mark_eV": -7.0, "upper_mark_eV": -5.9}, "Sb 5p": {"electrons_per_atom": 0.8, "centre_eV": -3.39, "lower_mark_eV": -4.1, "upper_mark_eV": -1.9}, "Kr 4p": {"electrons_per_atom": 4.8, "centre_eV": -2.97, "lower_mark_eV": -6.0, "upper_mark_eV": -0.4}, "F 2p": {"electrons_per_atom": 5.5, "centre_eV": -1.54, "lower_mark_eV": -4.2, "upper_mark_eV": -0.3}}, "shares_within_0.3_eV_of_the_valence_band_top_percent": {"F 2p": 93, "Kr 4p": 7}, "shares_within_0.3_eV_of_the_conduction_band_bottom_percent": {"Kr 4p": 51, "F 2p": 43, "Sb 5s": 1, "Sb 5p": 1, "the rest": 5}, "shares_of_the_highest_filled_state_percent": {"F 2p": 96, "Kr 4p": 4}, "shares_of_the_lowest_empty_state_percent": {"Kr 4p": 50, "F 2p": 43, "Sb 5s": 2, "the rest": 5}}, "ground_state": {"method": "r²SCAN+rVV10", "program": "our DFT code", "energy_above_hull_meV_per_atom": 0, "magnetic_order": "none"}, "notes_on_the_results": {"notes": ["The remaining notes are on the crystal's structure and ground state.", "Its volume ends 6% smaller than in the measured structure from which it began. The calculation leaves out thermal and zero-point expansion."]}, "run_times": {"this_property": ["Our DFT code, r²SCAN+rVV10 single point with density of states (36 atoms, 45 k-points, 396-point k-mesh for the density of states): 2.8 min on 16 vCPUs (Intel Xeon)."]}}